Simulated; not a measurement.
{"formula": "Ca2AsI", "space_group": "R-3m", "property": "Seebeck coefficient against doping and temperature", "of": {"carriers": "electrons"}, "method": {"name": "Boltzmann equation at a constant relaxation time, on r²SCAN's bands with spin–orbit coupling and without rVV10", "program": "The DFT code and BoltzTraP2 26.3.1", "known_error": "In our only tests with gaps over 1 eV in r²SCAN, on three oxides and TiCoSb, whose gaps reach 2.2 eV, it fell short of all 14 measured coefficients, typically by a third."}, "notes": ["BoltzTraP2 interpolated the bands from 208 k-points that symmetry leaves distinct, and misses further points near the edges by about 1 meV.", "Each mass is that of one parabolic band with as many electrons and the same conductivity or Seebeck coefficient.", "The values without an axis are for grains of all orientations side by side.", "While one sign of carrier conducts, the coefficient depends on how the relaxation time changes with energy, and not on its length. The second set of values has scattering in proportion to the density of states, which in doped crystals missed measurements by more, nearly always falling short, and sometimes had the wrong sign.", "The highest power factor is sought among the dopings of 10¹⁷ to 10²¹ per cm³ that give the coefficient the carriers' own sign, and leave the Fermi level within 0.5 eV of the gap.", "Doping only moves the Fermi level in the static crystal's bands, which is crude at 10²¹ per cm³. Phonon drag and polarons are left out, and whether the crystal can be so doped or so heated isn't calculated.", "The remaining notes are on the crystal's structure and ground state.", "The gap in r²SCAN+rVV10 is typically 20 to 30% too narrow, by our tests."], "caution": "Some of these results are doubtful; see the notes after them.", "values": {"net_doping_per_cm3": [1e+18, 1e+19, 1e+20, 1e+21], "seebeck_coefficient_microvolt_per_K": {"300 K": [-507, -311, -133, -35], "600 K": [-598, -400, -210, -68], "900 K": [-651, -453, -260, -97]}, "seebeck_coefficient_with_scattering_by_density_of_states_microvolt_per_K": {"300 K": [-456, -262, -97, -17], "600 K": [-547, -350, -164, -36], "900 K": [-599, -401, -209, -56]}, "seebeck_coefficient_by_axis_microvolt_per_K": {"a": {"300 K": [-507, -311, -134, -35], "600 K": [-598, -400, -210, -69], "900 K": [-652, -454, -260, -99]}, "c": {"300 K": [-507, -311, -133, -34], "600 K": [-597, -399, -209, -66], "900 K": [-650, -452, -258, -94]}}, "conductivity_over_relaxation_time_1e18_per_ohm_m_s": {"300 K": [0.062, 0.62, 6.1, 52], "600 K": [0.06, 0.59, 5.8, 52], "900 K": [0.057, 0.57, 5.6, 50]}, "conductivity_over_relaxation_time_by_axis_1e18_per_ohm_m_s": {"a": {"300 K": [0.064, 0.64, 6.3, 54], "600 K": [0.062, 0.61, 6.0, 54], "900 K": [0.059, 0.59, 5.8, 52]}, "c": {"300 K": [0.058, 0.58, 5.7, 48], "600 K": [0.056, 0.55, 5.4, 47], "900 K": [0.053, 0.53, 5.2, 46]}}, "undoped_seebeck_coefficient_microvolt_per_K": {"900 K": -748}, "undoped_seebeck_coefficient_with_scattering_by_density_of_states_microvolt_per_K": {"900 K": -880}, "undoped_seebeck_coefficient_by_axis_microvolt_per_K": {"a": {"900 K": -666}, "c": {"900 K": -961}}, "undoped_conductivity_over_relaxation_time_1e18_per_ohm_m_s": {"900 K": 0.00023}, "undoped_conductivity_over_relaxation_time_by_axis_1e18_per_ohm_m_s": {"a": {"900 K": 0.00025}, "c": {"900 K": 0.00019}}, "undoped_carriers_of_each_sign_per_cm3": {"900 K": 3400000000000000.0}, "fermi_level_above_the_conduction_band_bottom_eV": {"300 K": [-0.09, -0.03, 0.06, 0.3], "600 K": [-0.23, -0.11, 0.03, 0.29], "900 K": [-0.4, -0.22, -0.02, 0.28]}, "conductivity_mass_in_electron_masses": {"300 K": [0.45, 0.45, 0.46, 0.54], "600 K": [0.47, 0.47, 0.48, 0.55], "900 K": [0.5, 0.5, 0.5, 0.56]}, "seebeck_mass_in_electron_masses": {"300 K": [1.1, 1.1, 1.1, 1.2], "600 K": [1.1, 1.1, 1.1, 1.2], "900 K": [1.1, 1.1, 1.1, 1.2]}, "highest_power_factor_over_relaxation_time_1e10_W_per_m_K2_s": {"300 K": 11, "600 K": 29, "900 K": 51}, "doping_at_that_power_factor_per_cm3": {"300 K": 1e+20, "600 K": 3e+20, "900 K": 5e+20}, "seebeck_coefficient_at_that_power_factor_microvolt_per_K": {"300 K": -136, "600 K": -135, "900 K": -141}, "gap_of_these_bands_eV": 1.73}, "structure": {"cell": {"a": 4.361, "c": 22.166}, "sites": [["Ca", "6c", 0, 0, 0.2683], ["As", "3a", 0, 0, 0], ["I", "3b", 0, 0, 0.5]], "relaxed_in": "r²SCAN+rVV10", "starting_structure": "a measured one from the Crystallography Open Database"}, "ground_state": {"method": "r²SCAN+rVV10", "program": "dft", "energy_above_hull_meV_per_atom": 0, "magnetic_order": "none"}, "notes_on_the_results": {"notes": ["The bands have a gap of 1.73 eV, against a gap of 1.82 eV without spin–orbit coupling.", "Within 0.3 eV of their bottom, the conduction bands have minima at the zone-boundary point k = (0, 0.5, 1) (3 valleys). Here k is in the reciprocal axes of the conventional cell. Valleys with a barrier of under 15 meV between them count as one.", "The undoped values hang on the gap, and the coefficient above all on the assumption that electrons and holes have the same relaxation time. At 900 K they hold only for a perfect crystal, since a real one's defects can outnumber so few carriers. At 900 K the coefficient can be tens of μV/K off, since the sums count no state over 18 kT from the Fermi level. At 300 and 600 K the gap is too wide for the sums to give them."]}, "run_times": {"this_property": ["r²SCAN single point, 2 runs (4 atoms): 5 s (81 k-points) and 7 s (392 k-points) on 4 vCPUs (Intel Xeon).", "r²SCAN single point with band energies, 2 runs (4 atoms, 81 k-points): 3 s (bands at 8 k-points) and 7 s (bands at 68 k-points) on 4 vCPUs.", "r²SCAN+SOC single point with band energies, 2 runs (4 atoms, 81 k-points): 12 s (bands at 48 k-points) and 12 s (bands at 70 k-points) on 4 vCPUs.", "r²SCAN+SOC single point with band energies (4 atoms, 81 k-points, bands at 130 k-points): 10 s on 16 vCPUs (AMD EPYC).", "BoltzTraP2, band interpolation and Boltzmann transport (4 atoms, 5 bands, 208 irreducible k-points): 5 s on 4 vCPUs (Intel Xeon).", "BoltzTraP2, band interpolation and search for valleys (4 atoms, 5 bands, 208 irreducible k-points): 4 s on 4 vCPUs (AMD EPYC).", "Together these used 6.3 vCPU-minutes."]}}